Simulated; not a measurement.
{"formula": "BaCuSeF", "space_group": "P4/nmm", "property": "self-trapping of a carrier as a small polaron", "of": {"carrier": "hole"}, "method": {"name": "r²SCAN supercell at one k-point, searched from several distortions in PBEsol, with the carrier's self-interaction avoided by taking its energy from an orbital of the distorted, neutral cell and its forces from a run with a twentieth of it", "program": "VASP 6.6.1, with our DFT code for the permittivities", "known_error": "In 34 cases in oxides and halides, of which only three were free holes, it agreed with measurement on whether a carrier traps itself."}, "notes": ["A starting distortion around a single atom was calculated for Cu, Se and F, and for no other element.", "The remaining notes are on the crystal's structure and ground state.", "r²SCAN puts Cu's and Ag's filled d levels too high, so such a compound's gap is typically 0.6 to 1.1 eV too narrow, and can close."], "structure": {"origin_choice": 2, "cell": {"a": 4.221, "c": 9.17}, "sites": [["Ba", "2c", 0.25, 0.25, 0.3288], ["Cu", "2a", 0.75, 0.25, 0], ["Se", "2c", 0.25, 0.25, 0.8483], ["F", "2b", 0.75, 0.25, 0.5]], "relaxed_in": "r²SCAN", "starting_structure": "a calculated one from the Materials Project"}, "values": {"trapping_energy_eV": 0.0}, "ground_state": {"method": "r²SCAN", "program": "our DFT code", "energy_above_hull_meV_per_atom": 0, "magnetic_order": "none"}, "notes_on_the_results": {"notes": ["The supercell has 64 atoms, and its images lie 11.9 Å apart. In that cell, at one mean-value k-point, away from Γ, VASP relaxed six starting distortions with PBEsol, in which none bound the hole, and then the likeliest of them with r²SCAN. In r²SCAN, at that k-point, the undistorted cell's highest filled orbital is 63% on Cu and 35% on Se, counting only what lies within spheres about the atoms.", "No self-trapped hole was found. From the likeliest starting structure it spread too far to count as localised in both functionals, even when the forces that it exerts on the atoms were artificially increased. So the trapping energy is given as 0. A large polaron, wider than the cell, isn't ruled out."]}, "run_times": {"this_property": ["Our DFT code, r²SCAN single point (8 atoms, 64 k-points): 8 s on 4 vCPUs (AMD EPYC).", "Our DFT code, r²SCAN DFPT Γ-point phonons, permittivity and Born charges with their ground state (8 atoms, 100 k-points, further k-points of its own for the field's response): 45 s on 16 vCPUs (AMD EPYC)."]}}